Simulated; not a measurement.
{"formula": "BaCu5ZnP2", "space_group": "P4/mmm", "property": "Bader charges", "method": {"name": "r²SCAN, with Bader's analysis of the density", "program": "our DFT code", "known_error": "In our tests on over 100 crystals, our DFT code's and VASP's mean charges of an element differed by 0.01 e in the median, and by about 0.3 e at most, in perchlorates, where our DFT code's match a calculation with all the electrons."}, "notes": ["A Bader charge is not an oxidation state: in a salt it's usually smaller, and in an alloy it also counts how the atoms share the space.", "Our own script averages the atoms' charges, and gives any maximum of the density on a bond between two like atoms of a non-metal or metalloid to those atoms.", "Electrons between the atoms, as in an electride, count as an atom's unless the density has a maximum there."], "values": {"mean_charges_e": {"Ba": 1.36, "Cu": 0.08, "Zn": 0.18, "P": -0.96}, "mean_basin_volumes_Å3": {"Ba": 25.7, "Cu": 12.6, "Zn": 12.9, "P": 22.0}}, "structure": {"cell": {"a": 4.025, "c": 8.991}, "sites": [["Ba", "1a", 0, 0, 0], ["Cu", "1d", 0.5, 0.5, 0.5], ["Cu", "4i", 0, 0.5, 0.3284], ["Zn", "1b", 0, 0, 0.5], ["P", "2h", 0.5, 0.5, 0.2077]], "relaxed_in": "r²SCAN", "starting_structure": "a calculated one, made by putting other elements into a structure from the Materials Project or the Crystallography Open Database and relaxing it with the learned potential PET-OMat"}, "ground_state": {"method": "r²SCAN", "program": "our DFT code", "energy_above_hull_meV_per_atom": 0, "magnetic_order": "none"}, "run_times": {"this_property": ["Our DFT code, r²SCAN single point with Bader charges (9 atoms, 576 k-points): 26 s on 4 vCPUs (AMD EPYC)."]}}